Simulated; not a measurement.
{"property": "adsorption energy beyond DFT", "adsorbate": "AcOH", "adsorbate_name": "acetic acid", "adsorbate_formula": "C2H4O2", "surface": "amorphous SiO₂ with 4.1 OH per nm²", "series": ["Adsorption of the carboxylic acids, RCOOH, on amorphous SiO₂ with 4.1 OH per nm², changing the group R", "Adsorption of AcOH on hydroxylated amorphous oxides, changing the oxide", "Adsorption of AcOH on hydroxylated SiO₂, changing its form and face", "Adsorption of AcOH on the metals, nitrides and oxides that meet in selective deposition, changing the surface", "Adsorption of AcOH on amorphous SiO₂, changing how the surface is ended"], "definition": "The energy of the slab with one adsorbate, less those of the relaxed clean slab and the free adsorbate, so that a negative one means binding. It has no zero-point, thermal or spin–orbit term.", "slab": "The slab was cut from a glass that the learned potential PET-MAD-S 1.6 quenched from the melt, and that r²SCAN+rVV10 relaxed to zero stress. Its lower part is held, and the cut bonds there are capped with H or OH. That potential chose which silanols to condense, and annealed the top, and r²SCAN+rVV10 then chose among several forms. Its cell has 60 O, 29 Si and 12 H, and one adsorbate on one side, which is 0.69 per nm².", "structures": "A value beyond DFT is from single points on r²SCAN+rVV10's lattice and structures, and not at its own minimum. The structure with the adsorbate is the lowest found in which it stays whole, from poses that learned potentials proposed. No atom of it is within bonding distance of the surface. It donates 1 hydrogen bond and accepts 2 hydrogen bonds.", "methods": {"RPA": "Exact exchange and the RPA's correlation on PBEsol's orbitals, with PAW, cutoffs of 570 eV for the orbitals and 200 eV for the response, and the DFT code's own corrections for that cutoff and for the mesh. It takes the whole slab, without spin, in a cell 22 Å high, with the Γ point, and the free adsorbate in a box. rSE adds renormalised single excitations.", "CCSD(T)-corrected": "The slab's value in RPA+rSE, plus CCSD(T)'s less RPA+rSE's on the slab's atoms that lie round the adsorbate, which are cut alike from the clean slab. With H on their 14 cut bonds they make the cluster H16O9Si7. CCSD(T) is MP2, extrapolated from triple- and quadruple-zeta sets with half of the counterpoise correction, plus its difference from MP2 in the smaller set, with frozen cores, frozen natural orbitals and a tolerance of 1 meV. The sets are correlation-consistent, with diffuse functions on O. The cluster's RPA is extrapolated like its MP2, and its functionals take the larger set.", "the functionals": "Plane-wave PAW DFT, with a dipole correction and Gaussian smearing of 0.01 eV, extrapolated to none. r²SCAN+rVV10 relaxed the slabs at a cutoff of 570 eV with the Γ point. rev-vdW-DF2, RPBE-D3, HSE06-D3 and ωB97M-V are self-consistent single points on those structures, at 510 eV (570 for ωB97M-V). D3 is the dftd3 library's, with zero damping for RPBE and Becke–Johnson damping for HSE06. The free adsorbate is in a box, at Γ. The DFT code's cutoffs are the middle of a smooth edge, and its single points have its search for lower electronic states. The slab's runs have no spin, and that with the adsorbate was tested for a magnetic state."}, "known_errors": {"beyond DFT": "Against 14 measured energies of small molecules on hydroxylated silica, CCSD(T)-corrected erred by 0.43 eV (79%) on average, nearly all by binding too strongly, which missed our marks; r²SCAN+rVV10 erred by 0.51 eV (95%) in the same cases. All but one set a powder against the best site of one patch of glass, which is a hollow or a strained Si. In tests of convergence alone, a finer mesh or a higher response cutoff moved the RPA by 0.01 eV (1%) on average. A larger cluster moved the corrected value by 0.01 eV (1%). It also keeps the difference between RPA+rSE in plane waves and in Gaussians, which was 0.02 eV (2%) on average and 0.09 eV at most.", "the functionals": "Against 14 measured energies of small molecules on hydroxylated silica, r²SCAN+rVV10 failed our check. It missed them by 0.51 eV on average (95% of their mean), mostly binding too strongly, and changes between like cases by 0.30 eV (326%). The other methods' errors in the energies were 83% in rev-vdW-DF2, 78% in RPBE-D3, 101% in HSE06-D3 and 93% in ωB97M-V. All but one of those cases set a powder against the best site of a small patch of glass, which has deep hollows and strained Si. They leave out additions across a Si–O bond, by a rule made after the first results. On quartz, the one crystal, r²SCAN+rVV10's error was 5%. In 76 adsorptions of molecules on silicon and, less often, its oxide and nitride, mostly weak ones, the mean differences from our values corrected to CCSD(T) were 8% (0.05 eV) for r²SCAN+rVV10, 10% for rev-vdW-DF2, 12% for ωB97M-V, 15% for RPBE-D3 and 17% for HSE06-D3. In 70 random cases, two searches that were at least as thorough as this one differed by over 0.05 eV in five (by up to 1.2 eV, or about 50%), and in a sixth only one of them found a minimum with the molecule whole. So a lower structure is missed in a few per cent or more. In 25 cases, 1.3 to 2 times the area moved the energy by 0.02 eV on average (1%), and 0.19 at most. In 27 cases on nine crystalline faces, a slab half as thick again moved it by 0.01 eV on average (1%) and 0.08 at most, but on rutile TiO₂(110) the thickness moved it by up to 0.3 eV (12%). "}, "notes": ["This is one patch of 1.5 nm² of one glass, whose sites differ from each other and from other patches'. It has strained small rings, and hollows about 5 Å deep.", "The energies here count from a higher, metastable form."], "adsorption_energy_eV": {"CCSD(T)-corrected": -0.99, "RPA+rSE": -1.06, "RPA": -0.88, "r²SCAN+rVV10": -1.1, "rev-vdW-DF2": -1.05, "RPBE-D3": -0.98, "HSE06-D3": -1.12, "ωB97M-V": -1.06}, "agreement": "All the methods agree on the sign.", "by_how_much_each_binds_more_than_that_CCSD(T)_value_percent": {"RPA+rSE": 7, "RPA": -11, "r²SCAN+rVV10": 11, "rev-vdW-DF2": 6, "RPBE-D3": -1, "HSE06-D3": 13, "ωB97M-V": 7}, "parts_of_RPA+rSE_eV": {"without_correlation": -0.06, "RPA_correlation": -0.82, "single_excitations": -0.18}, "the_cluster": {"adsorption_energy_on_it_alone_eV": {"r²SCAN+rVV10": -0.89, "ωB97M-V": -0.82, "Hartree–Fock": -0.21, "MP2": -0.78, "RPA": -0.69, "RPA+rSE": -0.86, "CCSD(T)": -0.79}, "the_slab's_CCSD(T)_value_with_r²SCAN+rVV10_in_place_of_RPA+rSE_eV": -1.01, "whole_counterpoise_correction_of_extrapolated_MP2_eV": 0.017, "largest_T1_diagnostic": 0.015, "structure": {"about": "In Å, with z along the outward normal. The cluster's last 14 H are its caps.", "adsorbate": ["C 0.00 0.00 0.00", "C -1.28 -0.74 0.18", "O -2.37 -0.22 0.42", "O -1.14 -2.05 0.07", "H 0.74 -0.37 0.71", "H -0.15 1.07 0.13", "H 0.39 -0.21 -1.00", "H -2.03 -2.47 0.16"], "cluster": ["Si -1.77 -0.06 -3.81", "Si -1.05 -3.09 -3.34", "O -1.12 -1.46 -3.25", "O -2.54 -3.63 -3.08", "O -1.37 1.19 -2.83", "Si -3.50 -4.84 -2.66", "O -0.10 -3.80 -2.23", "Si -1.89 2.75 -2.73", "O -4.40 -1.54 -2.09", "O -4.56 -4.19 -1.59", "Si 0.50 -5.14 -1.52", "O -3.39 2.77 -2.13", "Si -4.82 -2.68 -1.02", "Si -3.91 3.22 -0.63", "O -3.84 -2.53 0.28", "H -3.68 -1.60 0.55", "O -3.99 1.93 0.36", "H -3.28 1.26 0.39", "H -1.30 0.19 -5.20", "H -3.25 -0.09 -3.92", "H -0.62 -3.55 -4.68", "H -4.19 -5.36 -3.87", "H -2.73 -6.00 -2.16", "H -1.68 3.35 -4.07", "H -1.17 3.70 -1.85", "H -4.56 -1.22 -2.98", "H 1.04 -6.08 -2.53", "H -0.51 -5.84 -0.68", "H 1.61 -4.77 -0.61", "H -6.24 -2.42 -0.68", "H -5.28 3.77 -0.72", "H -3.00 4.27 -0.11"]}}, "run_times": ["r²SCAN+rVV10 and ωB97M-V on capped clusters or the free adsorbate, in a quadruple-zeta basis, in the DFT code (40 atoms): 8 s on one H200.", "r²SCAN+rVV10 and ωB97M-V on capped clusters or the free adsorbate, in a quadruple-zeta basis, in the DFT code (8 atoms): 4 s on 16 vCPUs (AMD EPYC).", "MP2 on capped clusters or the adsorbate, in triple- and quadruple-zeta bases, in the DFT code (40 atoms): 96 s on one H200.", "MP2 on capped clusters or the adsorbate, in triple- and quadruple-zeta bases, in the DFT code (8 atoms): 4 s on 16 vCPUs (AMD EPYC).", "the RPA on PBEsol's orbitals, for capped clusters or the adsorbate, in triple- and quadruple-zeta bases, in the DFT code (40 atoms): 72 s on one H200.", "the RPA on PBEsol's orbitals, for capped clusters or the adsorbate, in triple- and quadruple-zeta bases, in the DFT code (8 atoms): 7 s on 16 vCPUs (AMD EPYC).", "CCSD(T) on capped clusters or the free adsorbate, in a triple-zeta basis, in the DFT code (40 atoms): 30 s on one H100.", "CCSD(T) on capped clusters or the free adsorbate, in a triple-zeta basis, in the DFT code (8 atoms): 6 s on 16 vCPUs (AMD EPYC).", "the RPA on PBEsol's orbitals, in the DFT code, 2 runs (101 to 109 atoms): 58 to 61 s each on one H200.", "the RPA on PBEsol's orbitals, for the free adsorbate, in the DFT code (8 atoms): 24 s on one H100."]}